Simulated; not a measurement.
{"material": "amorphous Al₄₂Zn₂₈Si₂₄P₆ oxide", "family": "silicate glasses and oxynitrides", "design": {"base": "Al", "second": "P", "second_percent": 6, "third": "Si", "third_percent": 24, "fourth": "Zn", "fourth_percent": 28, "nitrogen": 0}, "nominal_atomic_percent": {"Al": 16.54, "O": 60.63, "P": 2.36, "Si": 9.45, "Zn": 11.02}, "method": "The learned potential PET-MAD-S 1.6 cooled 6 melts of about 99 atoms (starting temperature 3400 to 4200 K) at 76 to 92 K/ps, with its pressure corrected to DFT's, to 45% of their starting temperature, and then to 300 K in a few ps. r²SCAN+rVV10 then relaxed each glass's atoms and volume at 0 K. Springs kept the hot anions from pairing. So fast a quench leaves more disorder than a real glass has, and the composition may really crystallise or unmix. VASP then calculated the cells in r²SCAN+rVV10 at one k-point, without spin. A cell counts as relaxed if no force is over 0.15 eV/Å. A learned potential proposes how the ions follow a strain or a field, and directions in which it slides are pinned. That can leave one cell's modulus a fifth too high. The moduli are Voigt's averages, an upper bound. Neighbours are counted within 1.32 times the cation's usual distance to its three nearest anions, and their means are over the cations. The mean bond length averages each kind of bond's median. The formation energy is from the elements' crystals and molecules, whose runs had their own cutoff and k-meshes, with no correction. The electrons' responses are plain r²SCAN's. The spectrum is of independent electrons on a finer mesh, with the empty bands raised by HSE06's shift. Tauc's line is fitted where α is 30,000 to 200,000 per cm, and no gap is given where it ends well below the cells' lowest transitions. The index is at 633 nm, from ε∞ in a finite field, with that spectrum's dispersion.", "check_against_measurements": {"summary": "Against measurements on dense films and bulk glasses of oxides and oxynitrides, this method's mean error, and its root-mean-square error in a change, were: density 1% low and 5% (45 cases); Young's modulus 18% low and 21% (29 cases); index 1% high and 3% (34 cases); dielectric constant κ 3% low and 37% (76 cases); Tauc gap 13% low and 23% (31 cases, and 1 with no value). Over amorphous materials of all sorts, they were 1% high and 2% for 50 bond lengths, and 1% high and 13% for 53 coordination numbers. No formation energy or thermal conductivity was compared.", "properties": {"density": {"bar": "met", "least_change_taken_as_resolved": "12%"}, "Young's modulus": {"bar": "missed, with an error in a change of 21% (23% among films), against a bar of 11% and 64% for predicting no change", "least_change_taken_as_resolved": "26%"}, "refractive index": {"bar": "missed, with an error in a change of 4.1% among films, against a bar of 3.5% and 19% for predicting no change", "least_change_taken_as_resolved": "7%"}, "dielectric constant κ": {"bar": "missed, with an error in a change of 37% (45% among films), against a bar of 15% and 90% for predicting no change", "least_change_taken_as_resolved": "57%"}, "Tauc gap": {"bar": "missed, with an error in a change of 23%, against a bar of 9% and 39% for predicting no change", "least_change_taken_as_resolved": "26%"}, "mean bond length": {"bar": "missed, with an error in a change of 2.7% among films, against a bar of 2% and 22% for predicting no change", "least_change_taken_as_resolved": "4%"}, "mean coordination number": {"bar": "missed, with an error in a change of 13% (15% among films), against a bar of 10% and 69% for predicting no change", "least_change_taken_as_resolved": "17%"}}}, "density_g_per_cm3": {"mean": 3.422, "standard_error": 0.034, "cells": 6}, "youngs_modulus_gpa": {"mean": 99.31, "standard_error": 2.907, "cells": 5}, "refractive_index": {"mean": 1.656, "standard_error": 0.005, "cells": 4}, "static_dielectric_constant": {"mean": 8.12, "standard_error": 0.499, "cells": 4}, "tauc_gap_ev": {"mean": 4.753, "standard_error": 0.106, "cells": 4}, "mean_coordination": {"mean": 4.295, "standard_error": 0.032, "cells": 6}, "mean_bond_length_angstrom": {"mean": 1.8, "standard_error": 0.009, "cells": 6}, "formation_energy_ev_per_atom": {"mean": -2.712, "standard_error": 0.005, "cells": 6}, "reuss_lower_bound_on_youngs_modulus_gpa": 92.987, "neighbours": {"Al": {"O": {"number": 4.398, "median_distance_angstrom": 1.787}}, "O": {"Al": {"number": 1.197, "median_distance_angstrom": 1.787}, "P": {"number": 0.156, "median_distance_angstrom": 1.531}, "Si": {"number": 0.628, "median_distance_angstrom": 1.63}, "Zn": {"number": 0.811, "median_distance_angstrom": 2.002}}, "P": {"O": {"number": 4.0, "median_distance_angstrom": 1.531}}, "Si": {"O": {"number": 4.036, "median_distance_angstrom": 1.63}}, "Zn": {"O": {"number": 4.424, "median_distance_angstrom": 2.002}}}, "spectrum": {"note": "Near and below the gap it includes the defect states that so fast a quench leaves.", "photon_energy_ev": [3.8, 4.3, 4.8, 5.3, 5.8, 6.3, 6.8, 7.3, 7.8], "epsilon_2": [0.0, 0.0, 0.016, 0.068, 0.145, 0.296, 0.454, 0.643, 0.787]}, "notes_on_the_results": {"remarks": ["Cell 3 gave no elastic constants. They came out unstable, which this method's noise can cause.", "HSE06's highest filled and lowest empty levels at Γ, which may be a defect's, lie 4.73, 4.92, 4.47, 4.69 eV apart in the cells. It puts the six levels on each side of the gap 1.30 eV further apart, on average, than r²SCAN does.", "Tauc's line is fitted to the cells' mean r²SCAN spectrum of independent electrons, raised by that much, where α is 30,000 to 200,000 cm⁻¹. α first reaches 10,000 cm⁻¹ at 5.30 eV and 100,000 cm⁻¹ at 7.00 eV.", "The cells' own indices are 1.652, 1.654, 1.670, 1.650, and those cells' mean density is 3.388 g/cm³."]}, "run_times": ["melt and quench on the learned potential PET-MAD-S 1.6 (with VASP's single points, to correct its pressure), 6 runs (96 to 102 atoms): 7,246 to 8,107 s each on 4 vCPUs (AMD EPYC).", "r²SCAN+rVV10 relaxation in VASP, 6 runs (96 to 102 atoms): 468 to 2,873 s each on 16 vCPUs (AMD EPYC, Intel Xeon).", "r²SCAN response to a field in VASP, 4 runs (96 to 102 atoms): 1,093 to 1,558 s each on 16 vCPUs (AMD EPYC).", "r²SCAN+rVV10 force constants in VASP, 4 runs (96 to 102 atoms): 1,209 to 1,529 s each on 16 vCPUs (AMD EPYC, Intel Xeon).", "r²SCAN+rVV10 elastic constants in VASP, 5 runs (96 to 102 atoms): 1,695 to 2,352 s each on 16 vCPUs (AMD EPYC).", "HSE06 levels in VASP, 4 runs (96 to 102 atoms): 158 to 219 s each on 16 vCPUs (AMD EPYC).", "r²SCAN optical spectrum in VASP, 4 runs (96 to 102 atoms): 423 to 672 s each on 16 vCPUs (AMD EPYC, Intel Xeon).", "r²SCAN+rVV10 elastic constants in VASP, with no result: 1,699 s on 16 vCPUs (Intel Xeon)."]}